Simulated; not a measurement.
{"formula": "Zn(HSeO3)2·2H2O", "space_group": "P2_1/c", "property": "one free layer's structure and bands, and the energy to peel it off the crystal", "method": {"name": "r²SCAN+rVV10, with HSE06 for the gap that is marked so", "program": "dft", "known_error": "In our tests its exfoliation energies lay within the wide scatter of measurements for three crystals and 35% under the one measurement for a fourth, the gaps of 11 monolayers were on average a fifth narrower than tunnelling spectra give on a substrate (which itself narrows them), and the ionisation energies of three dichalcogenides were within 0.15 eV of the usual values on a substrate, so that with the narrow gaps their affinities came out 0.4 to 0.6 eV too large, while wide-gap BN's ionisation energy was 1.5 eV too small. Those tests were all without HSE06."}, "notes": ["Energies are for each Å² that the layer has in the crystal.", "The layers touch through hydrogen atoms and may be held by hydrogen bonds, which hold none of the crystals in our tests.", "X lies along the layer's a, and Y along its b.", "The layer's values leave out spin–orbit coupling.", "The shortest contact between the crystal's layers is H–O.", "The layer was relaxed with about 14 Å of vacuum between its images, keeping its symmetry, and wasn't tested for distortions or unstable vibrations. Its cell is converged to about 0.3% by its stress, with any steps made between relaxations in fixed cells.", "The space group and the ground state are the bulk crystal's, as are the sizes of the errors in the later notes, though their warnings about the method hold for the layer too.", "The remaining notes are on the crystal's structure and ground state.", "The gap in r²SCAN+rVV10 is typically 20 to 30% too narrow, by our tests."], "caution": "Some of these results are doubtful; see the notes after them.", "values": {"exfoliation_energy_meV_per_Å2": 27.0, "exfoliation_energy_meV_per_atom": 45, "exfoliation_energy_without_relaxing_the_layer_meV_per_Å2": 54.9, "layer_band_gap_eV": 4.99, "layer_gap_is_direct": null, "layer_least_direct_gap_eV": 5.04, "layer_least_direct_gap_at": "a point 0.5 of the way from Γ to Y", "layer_band_gap_hse06_eV": 6.07, "layer_ionisation_energy_eV": 7.03, "layer_electron_affinity_eV": 2.04, "layer_magnetic_order": "none", "layer_thickness_between_outermost_nuclei_Å": 5.1, "layer_strain_when_freed_percent": {"least": -9.9, "greatest": 7.0}, "layer_spacing_in_the_crystal_Å": 6.07, "shortest_contact_between_layers_Å": 1.73}, "structure": {"free_layer": {"layer_group_in_its_standard_setting": "p2_1/b11", "cell": {"a": 6.126, "b": 8.964, "gamma": 90.0}, "columns": ["element", "x", "y", "height_Å"], "atoms": [["Zn", 0.0, 0.0, 0.0], ["Zn", 0.5, 0.5, 0.0], ["H", 0.6268, 0.287, -2.429], ["H", 0.8732, 0.787, -2.429], ["H", 0.6702, 0.0288, -1.903], ["H", 0.8298, 0.5288, -1.903], ["H", 0.6526, 0.8835, -1.01], ["H", 0.8474, 0.3835, -1.01], ["H", 0.1526, 0.6165, 1.01], ["H", 0.3474, 0.1165, 1.01], ["H", 0.1702, 0.4712, 1.903], ["H", 0.3298, 0.9712, 1.903], ["H", 0.1268, 0.213, 2.429], ["H", 0.3732, 0.713, 2.429], ["Se", 0.2074, 0.7298, -1.594], ["Se", 0.2926, 0.2298, -1.594], ["Se", 0.7074, 0.7702, 1.594], ["Se", 0.7926, 0.2702, 1.594], ["O", 0.5382, 0.1961, -2.548], ["O", 0.9618, 0.6961, -2.548], ["O", 0.7474, 0.4432, -1.555], ["O", 0.7526, 0.9432, -1.555], ["O", 0.2305, 0.0503, -1.387], ["O", 0.2695, 0.5503, -1.387], ["O", 0.0946, 0.7791, -0.116], ["O", 0.4054, 0.2791, -0.116], ["O", 0.5946, 0.7209, 0.116], ["O", 0.9054, 0.2209, 0.116], ["O", 0.7305, 0.4497, 1.387], ["O", 0.7695, 0.9497, 1.387], ["O", 0.2474, 0.0568, 1.555], ["O", 0.2526, 0.5568, 1.555], ["O", 0.0382, 0.3039, 2.548], ["O", 0.4618, 0.8039, 2.548]], "relaxed_in": "r²SCAN+rVV10"}, "bulk_crystal": {"cell": {"a": 7.065, "b": 6.8, "c": 8.376, "beta": 120.75}, "sites": [["Zn", "2a", 0, 0, 0], ["H", "4e", 0.1121, 0.2152, 0.3725], ["H", "4e", 0.2028, 0.1602, 0.5825], ["H", "4e", 0.495, 0.5279, 0.2634], ["Se", "4e", 0.3344, 0.7354, 0.3899], ["O", "4e", 0.0811, 0.679, 0.3454], ["O", "4e", 0.1963, 0.2332, 0.0016], ["O", "4e", 0.2891, 0.5682, 0.7534], ["O", "4e", 0.3455, 0.5441, 0.2455]], "relaxed_in": "r²SCAN+rVV10", "starting_structure": "a measured one from the Crystallography Open Database"}}, "ground_state": {"method": "r²SCAN+rVV10", "program": "dft", "energy_above_hull_meV_per_atom": 0, "magnetic_order": "none"}, "notes_on_the_results": {"notes": ["The layer changes its shape when it's freed, with atoms moving by up to 2.4 Å.", "The layer's gap comes out indirect, with its valence top at Γ and its conduction bottom at a point 0.7 of the way from Γ to Y, but by under 0.1 eV, too little for the method to settle.", "In HSE06, by the DFT code, at the same positions and without spin–orbit coupling, the layer's gap is 6.07 eV, direct or nearly so. The crystal's gap in HSE06 is 5.90 eV."]}, "run_times": {"this_property": ["r²SCAN+rVV10 single point, 16 runs (34 atoms): from 8 s to 17 s (both of those: 60 k-points) on 16 vCPUs (AMD EPYC), summing to 3.3 min.", "r²SCAN+rVV10 relaxation in a fixed cell, 14 runs (34 atoms): from 18 s (12 k-points, cell with vacuum, 7 steps) to 55 s (60 k-points, 13 steps) on 16 vCPUs (AMD EPYC), summing to 7.1 min.", "r²SCAN+rVV10 single point with band energies, 2 runs (34 atoms, 12 k-points, cell with vacuum): 17 s (bands at 21 k-points) and 23 s (bands at 35 k-points) on 16 vCPUs (AMD EPYC).", "HSE06 single point with band energies (34 atoms, 9 k-points, bands at 2 k-points, cell with vacuum): 39 s on 32 vCPUs (AMD EPYC).", "HSE06 single point with band energies (34 atoms, 20 k-points, bands at 2 k-points): 38 s on 16 vCPUs (AMD EPYC).", "Together these used 3.4 vCPU-hours."]}}